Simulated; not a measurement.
{"formula": "SrGa2S4", "space_group": "Cccm", "property": "Seebeck coefficient against doping and temperature", "of": {"carriers": "electrons"}, "method": {"name": "Boltzmann equation at a constant relaxation time, on HSE06's bands with spin–orbit coupling, as our own script fitted them to its levels and r²SCAN's", "program": "The DFT code and BoltzTraP2 26.3.1", "known_error": "In our only tests with gaps over 1 eV in r²SCAN, on three oxides and TiCoSb, whose gaps reach 2.2 eV, it fell short of all 14 measured coefficients, typically by a third. Our checks add no k-points between the lines that a note describes, so a value can occasionally be off by several times what they show, above all where many bands cross near an edge, as in a supercell."}, "notes": ["Each mass is that of one parabolic band with as many electrons and the same conductivity or Seebeck coefficient.", "The values without an axis are for grains of all orientations side by side.", "While one sign of carrier conducts, the coefficient depends on how the relaxation time changes with energy, and not on its length. The second set of values has scattering in proportion to the density of states, which in doped crystals missed measurements by more, nearly always falling short, and sometimes had the wrong sign.", "Doping only moves the Fermi level in the static crystal's bands, which is crude at 10²¹ per cm³. Phonon drag and polarons are left out, and whether the crystal can be so doped or so heated isn't calculated.", "The remaining notes are on the crystal's structure and ground state.", "A real form can lie above another if it is made at high pressure or temperature. DFT can also misrank two forms, as r²SCAN puts rutile above anatase, and hcp Co above bcc.", "The gap in r²SCAN is typically 20 to 30% too narrow, by our tests."], "caution": "The crystal's structure or ground state is in some doubt; see the notes after the results.", "values": {"net_doping_per_cm3": [1e+18, 1e+19, 1e+20, 1e+21], "seebeck_coefficient_microvolt_per_K": {"300 K": [-401, -212, -94, -29], "600 K": [-526, -332, -173, -57], "900 K": [-607, -411, -230, -89]}, "seebeck_coefficient_with_scattering_by_density_of_states_microvolt_per_K": {"300 K": [-349, -162, -20, 10], "600 K": [-436, -241, -73, 12], "900 K": [-500, -304, -123, -4]}, "seebeck_coefficient_by_axis_microvolt_per_K": {"a": {"300 K": [-402, -214, -107, -29], "600 K": [-540, -348, -189, -56], "900 K": [-622, -426, -243, -89]}, "b": {"300 K": [-400, -210, -81, -14], "600 K": [-508, -314, -149, -47], "900 K": [-582, -386, -206, -84]}, "c": {"300 K": [-400, -211, -88, -35], "600 K": [-519, -326, -166, -65], "900 K": [-602, -406, -227, -92]}}, "conductivity_over_relaxation_time_1e18_per_ohm_m_s": {"300 K": [0.059, 0.58, 5.5, 38], "600 K": [0.055, 0.55, 5.2, 34], "900 K": [0.047, 0.47, 4.4, 29]}, "conductivity_over_relaxation_time_by_axis_1e18_per_ohm_m_s": {"a": {"300 K": [0.072, 0.71, 7.1, 65], "600 K": [0.071, 0.71, 7.2, 55], "900 K": [0.066, 0.66, 6.5, 47]}, "b": {"300 K": [0.046, 0.46, 4.1, 17], "600 K": [0.041, 0.4, 3.5, 16], "900 K": [0.032, 0.31, 2.8, 15]}, "c": {"300 K": [0.058, 0.57, 5.2, 34], "600 K": [0.052, 0.52, 4.8, 31], "900 K": [0.044, 0.44, 4.1, 27]}}, "fermi_level_above_the_conduction_band_bottom_eV": {"300 K": [-0.05, 0.02, 0.14, 0.38], "600 K": [-0.17, -0.05, 0.11, 0.36], "900 K": [-0.33, -0.14, 0.05, 0.32]}, "conductivity_mass_in_electron_masses": {"300 K": [0.48, 0.49, 0.51, 0.73], "600 K": [0.51, 0.52, 0.55, 0.83], "900 K": [0.59, 0.6, 0.64, 0.96]}, "seebeck_mass_in_electron_masses": {"300 K": [0.49, 0.5, 0.72, 0.96], "600 K": [0.64, 0.66, 0.81, 0.97], "900 K": [0.8, 0.81, 0.89, 1.0]}, "highest_power_factor_over_relaxation_time_1e10_W_per_m_K2_s": {"300 K": 6.8, "600 K": 19, "900 K": 30}, "doping_at_that_power_factor_per_cm3": {"300 K": 3e+20, "600 K": 3e+20, "900 K": 4e+20}, "seebeck_coefficient_at_that_power_factor_microvolt_per_K": {"300 K": -72, "600 K": -117, "900 K": -147}, "with_a_coefficient_of_at_least_100_microvolt_per_K": {"highest_power_factor_over_relaxation_time_1e10_W_per_m_K2_s": {"300 K": 4.1}, "doping_at_that_power_factor_per_cm3": {"300 K": 7e+19}, "seebeck_coefficient_at_that_power_factor_microvolt_per_K": {"300 K": -101}}, "gap_of_these_bands_eV": 3.86}, "structure": {"cell": {"a": 6.023, "b": 10.508, "c": 10.562}, "sites": [["Sr", "4a", 0, 0, 0.25], ["Ga", "8l", 0.0012, 0.2629, 0], ["S", "8k", 0.25, 0.25, 0.1636], ["S", "8l", 0.2318, 0.9133, 0]], "relaxed_in": "r²SCAN", "starting_structure": "a calculated one from the Materials Project"}, "ground_state": {"method": "r²SCAN", "program": "dft", "energy_above_hull_meV_per_atom": 14, "magnetic_order": "none"}, "notes_on_the_results": {"notes": ["The bands are r²SCAN's, corrected by a fit to HSE06's own levels at 49 k-points. Near the edges the fit misses a point that is left out of it by about 7 meV, on average.", "The bands have a gap of 3.86 eV, against a gap of 3.14 eV in r²SCAN with spin–orbit coupling.", "Within 0.3 eV of their bottom, the conduction bands have minima at the zone-boundary point k = (0, 1, 0) (one valley) and at a point near k = (0.54, 0.01, 0) (2 valleys, 0.16 eV higher). Here k is in the reciprocal axes of the conventional cell. Valleys with a barrier of under 15 meV between them count as one. Where two bands cross, the interpolation can make the crossing look like a valley.", "The sums count the calculated bands' states within 1.2 eV of the band edges, with BoltzTraP2's limit on the Fermi function's argument (fd._FD_XMAX) set to 60. For the second set, our script finds the mean squared velocity at each energy in bins of 0.005 meV, on up to eight randomly shifted k-meshes.", "BoltzTraP2 interpolated the bands from 521 k-points that symmetry leaves distinct, and misses further points near the edges by about 1 meV. The crystal's lattice planes lie up to 10.6 Å apart, so each k-point near a band edge was put on a line of 12 across the zone, at right angles to those planes. As a check, the sums were repeated with lines of half as many, and with a Fourier series that is smoother from one line to the next, each time with other random shifts. That changes the given tables of Seebeck coefficients and conductivities by 5% or less, with a coefficient's size taken as at least 86 μV/K and at most 500.", "The highest power factor is sought among the dopings of 10¹⁷ to 10²¹ per cm³ that give the coefficient the carriers' own sign, and leave the Fermi level within 0.5 eV of the gap. At 300 K its coefficient is under 100 μV/K in size, so the carriers' own conduction of heat would leave a poor thermoelectric.", "The remaining notes are on the crystal's structure and ground state.", "The crystal lies 14 meV per atom above another structure of this formula, one from the Materials Project in space group Fddd."]}, "run_times": {"this_property": ["r²SCAN+SOC single point with band energies, 7 runs (14 atoms, 32 k-points): from 10 s (bands at 5 k-points) to 59 s (bands at 118 k-points) on 16 vCPUs, summing to 3.1 min.", "Gaussian-process model of a hybrid's correction to the bands, 4 runs: 1 to 2 s each on 4 vCPUs (AMD EPYC), summing to 7 s.", "HSE06+SOC single point with band energies, 3 runs (14 atoms, 16 k-points, light settings): from 91 s (bands at 12 k-points) to 2.1 min (bands at 18 k-points) on 16 vCPUs (AMD EPYC), summing to 5.3 min.", "r²SCAN+SOC single point with band energies, 3 runs (14 atoms, 32 k-points): from 87 s (bands at 88 k-points) to 2.9 min (bands at 89 k-points) on 16 vCPUs (Intel Xeon), summing to 7.3 min.", "BoltzTraP2, band interpolation and Boltzmann transport, 3 runs (14 atoms, 14 bands): from 21 s (521 irreducible k-points) to 23 s (438 irreducible k-points) on 4 vCPUs (AMD EPYC), summing to 66 s.", "BoltzTraP2, band interpolation and search for valleys (14 atoms, 14 bands, 261 irreducible k-points): 2 s on 4 vCPUs (AMD EPYC).", "Together these used 4.3 vCPU-hours."]}}